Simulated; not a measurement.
{"formula": "CaCoRhSi2", "space_group": "I-4m2", "property": "optical response and colour of a metal", "method": {"name": "r²SCAN", "program": "dft", "known_error": "In our tests on 21 metals, its reflectance near 633 nm missed the measured one by 4 percentage points in the median, but by 19 to 28 in copper, TiN and AuAl₂, and in an earlier test by 38 in VN."}, "notes": ["The spectrum is that of independent particles, without local fields or spin–orbit coupling. The free electrons' damping isn't calculated, but taken as 0.1 eV. The transitions between bands are smeared by 0.1 eV, and their lifetimes, which would smooth peaks and dips, are left out.", "A reflectance is a flat surface's at normal incidence, and the colour is that of its mirror reflection in daylight. They and ε are means over polarisations. The film is free-standing and has that mean ε, and the sunlight is AM1.5G. The sphere is far smaller than the wavelength, and a value for a range is a mean over photon energy. The dip is the lowest clear local minimum from 390 to 750 nm, and its place is only rough.", "The lowest plasmon is taken as the first energy at which ε₁ rises through zero with an ε₂ under 2, or under 5 if that zero is sharp. The strongest peak of energy loss can lie far higher. Over 8 eV ε₁ often grazes zero, so the plasmon can be many eV wide, and another zero could have counted. Its energy hasn't been tested against measurement.", "The remaining notes are on the crystal's structure and ground state.", "r²SCAN puts the magnetic metals Cr, Fe and Co too low in energy beside many of their compounds, so one that has been made can seem unstable, most of all where that element is among its competing phases."], "values": {"unscreened_plasma_energy_of_free_electrons_eV": 4.28, "least_unscreened_plasma_energy_over_polarisations_eV": 3.84, "polarisation_of_plasmon_and_onset": "along c", "lowest_plasmon_eV": 16.17, "interband_onset_eV": null, "reflectance_percent": {"450 nm": 41, "550 nm": 46, "633 nm": 45, "650 nm": 47}, "permittivity_at_633_nm": {"ε1": 0.19, "ε2": 13}, "dip_in_reflectance": {"wavelength_nm": 440, "reflectance_percent": 41}, "interband_ε2": {"0.5 eV": 28, "0.75 eV": 35, "1 eV": 21, "1.25 eV": 25, "1.5 eV": 24, "2 eV": 13, "3 eV": 13, "5 eV": 6.1}, "colour_CIELAB": {"L*": 73, "a*": -1, "b*": 4, "C*": 4}, "sunlight_absorbed_by_an_opaque_piece_percent": 46, "daylight_through_a_10_nm_film_percent": 33, "width_of_hyperbolic_range_eV": 0.0, "absorption_of_a_small_sphere_in_water_um2_per_um3": {"400 to 700 nm": 18, "700 to 1350 nm": 6.7}, "mean_interband_ε2_from_800_to_2500_nm": 26}, "structure": {"cell": {"a": 3.974, "c": 9.967}, "sites": [["Ca", "2a", 0, 0, 0], ["Co", "2c", 0, 0.5, 0.25], ["Rh", "2d", 0, 0.5, 0.75], ["Si", "4e", 0, 0, 0.3707]], "relaxed_in": "r²SCAN", "starting_structure": "a calculated one from the Open Quantum Materials Database"}, "ground_state": {"method": "r²SCAN", "program": "dft", "energy_above_hull_meV_per_atom": 21, "magnetic_order": "none"}, "notes_on_the_results": {"notes": ["The free electrons' plasma energy is 4.28 eV (3.8 across c and 5.1 along c). The plasmon is given for light polarised along c, where the crystal conducts best. That polarisation's ε₁ first rises through zero at 1.99 eV, but with an ε₂ of 8.7 that is too damped to count as a plasmon. The lowest zero that is sharp, or has little loss, is the plasmon at 16.17 eV.", "Up to 8 eV, the mean ε₂ of the transitions between bands has local peaks of 35 at 0.7 eV, 26 at 1.4 eV and 13 at 3.1 eV. For light polarised along c, the ε₂ of the transitions between bands is already over 1 at 0.3 eV, the lowest energy that is looked at, so no onset is given. A clear window, in which it stays under 1 just above the plasmon, is looked for only where the plasmon lies under 5 eV.", "At 633 nm, depending on the polarisation, it reflects 48% across c and 40% along c, a contrast of 8 points.", "Between 0.5 and 5 eV, a small sphere of it in water absorbs with its most prominent peak at 4.44 eV, where its cross-section for each volume is 71 μm² per μm³ and ε is −1.6 + 4.8i for the polarisation that absorbs most. The sphere's plasmon needs ε₁ near −3.5 and a small ε₂.", "From 3.66 eV to 4.76 eV, ε₁ is negative for one polarisation and positive for another, and that is the widest of several such stretches. But to count as hyperbolic it has to be larger in size than ε₂ in both, and no such range is 0.05 eV wide. Within that stretch it comes nearest at 4.48 eV, where ε is −1.3 + 4.7i across c and 1.9 + 7.2i along c."]}, "run_times": {"this_property": ["r²SCAN single point with independent-particle optics (5 atoms, 864 k-points, 67 bands, k·p interpolation between the k-points): 44 s on 4 vCPUs (AMD EPYC)."]}}